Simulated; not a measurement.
{"molecule": "Sb(vinyl)", "what": "The cross section and rate for the ionisation of vinylantimony by electrons, with its polarisability, in the gas", "formula": "C2H3Sb", "ligands": {"vinyl": "vinyl"}, "about": "Each species is calculated as one molecule in vacuum, in its lowest form found. Molecules are chosen to fill series, and some have never been made.", "series": ["The ions of M(vinyl), in the gas", "The ions of SbX, in the gas", "The ions of Sb(vinyl)ₙ, in the gas"], "method": {"structure": "The lowest form found of the neutral, a triplet, from starts that the learned potential OrbMol-v2 proposed. It was relaxed in ωB97X-D3(BJ), in PySCF.", "cross_section": "The binary-encounter-Bethe (BEB) model of Kim and Rudd (Phys. Rev. A 50, 3954), a formula with no fitted constant, on the binding and kinetic energies of Hartree–Fock orbitals from PySCF 2.15.1. Those are in def2-TZVP. The level with the largest share (94%) of the orbital that ωB97X-D3(BJ)'s ion lacks is moved to ωB97M-V's vertical ionisation energy, as is any that lies above that, and the others keep Hartree–Fock's energies, which are often too deep. The rates depend strongly on those levels, so they're rougher than the peak. It's the total over all the ions that a collision gives, but leaves out excitation followed by autoionisation. Orbitals of like energies are listed together. Atoms beyond Ne have that basis uncontracted, and SBKJC core potentials, after Huo and Kim (Chem. Phys. Lett. 319, 576). Ionisation from those cores is left out.", "on_G₀W₀'s_levels": "The same sum, on ωB97X-D3(BJ)'s orbitals in that basis, with their binding energies from PySCF's G₀W₀ (density-fitted, by analytic continuation), and with no level moved. Each estimates a band of the photoelectron spectrum, without spin–orbit coupling, though beyond about 20 eV a real band often breaks up into satellites. Levels that DFT puts deeper than 40 eV only keep DFT's energies, and are marked so. A level's make-up is Löwdin's, in the free atoms' orbitals. Each spin has levels of its own, which only roughly stand for the ion's multiplets.", "dipole_and_polarisability": "ωB97M-V without its VV10 term, in PySCF, with all electrons in x2c-TZVPPall and diffuse functions. The polarisability is the electronic part alone, from the dipole in small static fields."}, "checks_against_measurements": ["On 13 measured peak cross sections of main-group molecules (etchants, CO2 and halides of Si, Ga, Ge and Sn), BEB on Hartree–Fock's levels is off by a mean of 1.54 Å² (20.6%), and it misses the limits that were set beforehand (20% in values, 50% in their differences, and 85% of those with the right sign). Its mean signed error is -9.8%, and its largest is 3.71 Å². Its differences between related molecules are 38% off, and 10 of the 11 that are clearly not zero have the right sign. On those 13, BEB on G₀W₀'s levels is off by 22.7%, and misses the limits too. On 7 more (alcohols, oxides of nitrogen and C2H2), which are too few to judge, the two are off by 12.5% and 20.6%, or 16.1% and 19.5% with a rough value for SiMe4.", "The rates, and the cross sections away from the peak, aren't checked.", "On 240 measured photoelectron bands up to 20 eV, of 50 small closed-shell molecules with no metal (matched in order), G₀W₀ is off by a mean of 0.24 eV (1.6%) and at most 1.0 eV, which passes the limit of 3% that was set beforehand. On 58 measured first bands of closed shells, many with heavy atoms, G₀W₀ is off by a mean of 0.15 eV (1.3%) and at most 0.5 eV, which passes the limit of 3% that was set beforehand. Radicals' aren't checked.", "On 16 measured polarisabilities (of hydrides, halides, three metallocenes and OsO4), ωB97M-V is off by a mean of 0.31 Å³ (3.6%), which passes the limit of 6% that was set beforehand, as do its trends. It had no case like this one, so this counts as unchecked."], "vertical_ionisation_energy_eV": {"ωB97M-V": 7.83, "PBE0-D3(BJ)": 7.88, "r²SCAN-D4": 7.95, "B2GP-PLYP-D3(BJ)": 7.77, "CCSD(T)": 7.89}, "Hartree–Fock_orbitals_[binding_eV,kinetic_eV,electrons]": [[8.4, 13.3, 1, "moved to the ionisation energy"], [8.7, 10.8, 1], [10.3, 20.2, 1], [10.7, 22.6, 1], [10.8, 25.5, 1], [11.3, 23.8, 1], [14.4, 23.0, 1], [15.2, 29.1, 1], [16.3, 30.2, 1], [17.0, 28.6, 1], [17.6, 21.6, 1], [19.2, 18.7, 1], [21.4, 32.1, 1], [21.8, 26.3, 1], [28.3, 40.1, 2], [305.8, 435.9, 4]], "BEB_cross_section_Å²": {"8 eV": 0.0313, "10 eV": 0.632, "12 eV": 1.6, "15 eV": 3.13, "20 eV": 5.31, "30 eV": 8.05, "50 eV": 9.73, "70 eV": 9.72, "100 eV": 9.01, "200 eV": 6.7, "500 eV": 3.74, "1000 eV": 2.23}, "its_peak": {"eV": 58, "Å²": 9.82}, "BEB_rate_coefficient_for_Maxwellian_electrons_m³_per_s": {"kT = 2 eV": {"value": 7.9e-16, "with_the_methods'_highest_and_lowest_ionisation_energies": [7.6e-16, 8.1e-16]}, "kT = 3 eV": {"value": 4.6e-15, "with_the_methods'_highest_and_lowest_ionisation_energies": [4.5e-15, 4.6e-15]}, "kT = 5 eV": {"value": 2.2e-14, "with_the_methods'_highest_and_lowest_ionisation_energies": [2.2e-14, 2.2e-14]}, "kT = 10 eV": {"value": 8.9e-14, "with_the_methods'_highest_and_lowest_ionisation_energies": [8.8e-14, 8.9e-14]}}, "on_G₀W₀'s_levels": {"G₀W₀_levels_[binding_eV,kinetic_eV,electrons,make-up]": [[8.0, 14.0, 1, "84% Sb 5p"], [8.4, 11.1, 1, "97% Sb 5p"], [10.1, 22.7, 1, "35% Sb 5p, 34% C 2p"], [10.5, 25.1, 2, "66% C 2p"], [10.9, 24.6, 1, "86% C 2p"], [13.8, 27.0, 1, "47% C 2p, 32% H 1s"], [14.1, 30.0, 1, "55% C 2p, 30% H 1s"], [15.1, 29.0, 1, "58% C 2p, 20% H 1s"], [15.6, 28.5, 1, "61% C 2p, 24% H 1s"], [16.4, 19.1, 1, "53% C 2p, 30% Sb 5s"], [17.2, 20.5, 1, "38% Sb 5s, 36% C 2p"], [19.2, 31.5, 1, "32% C 2s, 29% C 2p"], [19.4, 25.9, 1, "27% Sb 5s, 26% C 2p"], [24.3, 40.4, 2, "66% C 2s"], [279.8, 435.5, 4, "99% C 1s", "DFT's"]], "BEB_cross_section_Å²": {"10 eV": 0.632, "12 eV": 1.69, "15 eV": 3.28, "20 eV": 5.7, "30 eV": 8.68, "50 eV": 10.4, "70 eV": 10.4, "100 eV": 9.62, "200 eV": 7.14, "500 eV": 3.98, "1000 eV": 2.36}, "its_peak": {"eV": 58, "Å²": 10.5}, "BEB_rate_coefficient_for_Maxwellian_electrons_m³_per_s": {"kT = 2 eV": 8.2e-16, "kT = 3 eV": 4.8e-15, "kT = 5 eV": 2.3e-14, "kT = 10 eV": 9.5e-14}, "agreement": "Its first level, at 8.04 eV, is 2% above ωB97M-V's vertical ionisation energy without its spin–orbit shift. Its peak is 7% above that on Hartree–Fock's levels, and its rate at kT = 3 eV is 5% above theirs."}, "in_ωB97M-V": {"dipole_moment_D": 0.6, "mean_polarisability_Å³": 10.6}, "atoms_in_ωB97X-D3(BJ)_Å": "Sb 0.000 0.000 0.000; C -1.846 -2.379 0.471; C -1.532 -1.149 0.882; H -1.323 -2.863 -0.349; H -2.643 -2.952 0.938; H -2.091 -0.714 1.707", "run_times": ["ωB97X-D3(BJ) relaxations of a neutral species, with its vibrations, and its single points in four functionals and with spin–orbit coupling, and its ions at that structure, its Hartree–Fock orbitals and its dipole in small fields, in PySCF (6 atoms): 414 s on 4 vCPUs (AMD EPYC).", "ωB97X-D3(BJ) single points of a neutral and its cation, with the neutral's Hartree–Fock orbitals and G0W0 levels, in PySCF (6 atoms): 31 s on 4 vCPUs (AMD EPYC)."]}